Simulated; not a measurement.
{"material": "amorphous BaO on 4H-SiC", "family": "amorphous insulators on GaN and silicon carbide", "design": {"channel": "4H-SiC", "host": "Ba", "guest": null, "share": 0.5, "nitrogen": 0}, "what": "one cell of amorphous BaO", "formula": "Ba44O44", "method": "Quenched from the melt with the learned potential PET-MAD, which also gave the vibrations, and relaxed with its cell in r²SCAN (our DFT code). The gap with vibrations is from one snapshot, so its difference from the gap at rest is noisy. A gap is at Γ. It passes over one filled level for every 20 anions, and up to as many empty ones that are spread over fewer than ten atoms. Our DFT code is version 0.2.0, and VASP is version 6.6.1, in our patched build r10. PET-MAD gives forces in two ways, as the gradient of its energy and by a quicker direct prediction, which needn't agree with it. This cell was quenched with the gradient, and the glasses in the method's own check against measurements with the direct forces. The optical permittivity is from r²SCAN in VASP.", "check_against_measurements": {"summary": "Barriers for holes were compared with 18 photoemission values from three groups, mostly of simple oxides on GaN. A change of insulator within one group's values was 0.63 eV off, against 1.03 eV for predicting no change, but among the metal oxides alone it was hardly better than predicting no change. Barriers for electrons failed the same check (1.6 eV off, no better than no change), and oxynitrides, the interface's own dipole and the other properties are unchecked.", "properties": {"barrier for holes": {"bar": "missed, with an error in a change of 0.63 eV, where 0.5 was allowed and predicting no change gives 1.03", "least_change_taken_as_resolved": "0.65 eV"}}, "failed": {"barrier for electrons": "an error in a change of 1.63 eV, against a bar of 0.50 and 1.60 for predicting no change"}}, "known_limit": "Against 12 measured cases on GaN and SiC, ten of this method's conduction edges were within about 0.8 eV, as often high as low. MgO's was about 3 eV too low, and that of an oxide of Al and Ti 1.5 eV too high. So a change in the barrier for electrons between insulators was no better than predicting none.", "caveats": ["By our own rule, a cell is partly crystallised if its cations' strongest Bragg peak is over half a perfect crystal's. Glassy ones have 0.15 to 0.4 of it, and some lie between.", "The hybrid's gaps of these glasses can miss those of real films by about 2 eV either way. Silica's is 9.9 eV against a measured 8.9 (Afanas'ev and Stesmans, 2000), and MgO's barriers on GaN are 2.3 eV for holes and 0.1 for electrons, against a measured 1.2 and 2.8 (Supardan and colleagues, 2019)."], "quench_ps": 13.8, "partly_crystallised": false, "density_g_cm3": 5.261, "optical_permittivity_zz": 3.722, "gap_ev": {"r2scan": 2.398, "hse06": 3.263, "dielectric_dependent_pbe0": 4.134, "dielectric_dependent_pbe0_with_vibrations": 3.914}, "cations": {"Ba": {"anions_around": 4.636, "median_bond_angstrom": 2.641}}, "largest_force_left_ev_angstrom": 0.039, "structure_from_learned_potential": {"lattice_angstrom": [[12.957, 0.0, 0.0], [0.0, 12.957, 0.0], [0.0, 0.0, 12.957]], "sites_fractional": [["O", 0.2547, 0.5304, 0.7909], ["O", 0.3579, 0.7977, 0.952], ["Ba", 0.6793, 0.7482, 0.3163], ["O", 0.2936, 0.0548, 0.9538], ["O", 0.4778, 0.0596, 0.1922], ["Ba", 0.8285, 0.4401, 0.1425], ["Ba", 0.1299, 0.1135, 0.8165], ["Ba", 0.6919, 0.9683, 0.1685], ["O", 0.3781, 0.1805, 0.4395], ["O", 0.2548, 0.2596, 0.7942], ["Ba", 0.967, 0.1524, 0.2341], ["O", 0.8367, 0.6153, 0.3751], ["Ba", 0.4168, 0.4834, 0.6849], ["Ba", 0.8991, 0.7094, 0.5513], ["Ba", 0.9664, 0.471, 0.4205], ["Ba", 0.6113, 0.2106, 0.1096], ["O", 0.6731, 0.8586, 0.8577], ["O", 0.5861, 0.1072, 0.9501], ["O", 0.6074, 0.3525, 0.4163], ["Ba", 0.17, 0.3954, 0.9234], ["O", 0.3075, 0.7014, 0.5802], ["O", 0.6426, 0.4836, 0.6663], ["O", 0.0384, 0.5534, 0.6009], ["O", 0.1454, 0.0743, 0.2595], ["Ba", 0.1598, 0.8914, 0.3388], ["O", 0.1166, 0.5724, 0.3043], ["Ba", 0.6429, 0.6735, 0.7322], ["Ba", 0.2906, 0.1273, 0.1382], ["Ba", 0.877, 0.8514, 0.812], ["Ba", 0.3978, 0.2213, 0.9145], ["O", 0.1776, 0.9233, 0.742], ["O", 0.6172, 0.7128, 0.5244], ["O", 0.9206, 0.0725, 0.8047], ["Ba", 0.6799, 0.7034, 0.9976], ["O", 0.8277, 0.8565, 0.2469], ["Ba", 0.7083, 0.0757, 0.8092], ["O", 0.8301, 0.6552, 0.7625], ["Ba", 0.8879, 0.2561, 0.9241], ["O", 0.0092, 0.834, 0.4544], ["Ba", 0.3257, 0.8938, 0.6319], ["Ba", 0.4526, 0.02, 0.3742], ["O", 0.4879, 0.3063, 0.7459], ["O", 0.0019, 0.3427, 0.7921], ["Ba", 0.1484, 0.6752, 0.7192], ["Ba", 0.6354, 0.2958, 0.6158], ["O", 0.7252, 0.3427, 0.0188], ["O", 0.0462, 0.7576, 0.871], ["O", 0.3322, 0.8115, 0.2848], ["O", 0.8536, 0.6281, 0.0831], ["O", 0.2305, 0.9796, 0.4895], ["O", 0.11, 0.1681, 0.6236], ["O", 0.552, 0.5855, 0.8903], ["Ba", 0.273, 0.6318, 0.209], ["Ba", 0.6266, 0.4022, 0.8634], ["O", 0.2796, 0.307, 0.0709], ["Ba", 0.2182, 0.5586, 0.4794], ["Ba", 0.3609, 0.6103, 0.94], ["Ba", 0.8684, 0.4673, 0.7079], ["Ba", 0.1819, 0.161, 0.4382], ["O", 0.9247, 0.1274, 0.436], ["Ba", 0.1202, 0.41, 0.1737], ["Ba", 0.8491, 0.954, 0.4159], ["O", 0.8313, 0.3771, 0.5327], ["Ba", 0.4242, 0.8733, 0.1291], ["O", 0.6362, 0.9318, 0.3901], ["Ba", 0.6808, 0.5213, 0.4763], ["Ba", 0.7764, 0.2533, 0.3755], ["O", 0.5899, 0.7866, 0.1456], ["Ba", 0.4338, 0.7215, 0.4347], ["O", 0.4921, 0.0067, 0.6844], ["Ba", 0.9481, 0.7054, 0.2376], ["O", 0.7664, 0.1432, 0.206], ["O", 0.7594, 0.2679, 0.7639], ["O", 0.833, 0.8901, 0.6165], ["O", 0.1779, 0.5624, 0.0479], ["Ba", 0.0471, 0.9668, 0.6017], ["Ba", 0.6393, 0.8998, 0.5836], ["Ba", 0.9149, 0.2016, 0.6374], ["Ba", 0.1847, 0.8779, 0.9341], ["O", 0.3174, 0.3909, 0.5488], ["Ba", 0.423, 0.3602, 0.3774], ["Ba", 0.4852, 0.9452, 0.874], ["O", 0.9452, 0.3394, 0.278], ["O", 0.3786, 0.5597, 0.3569], ["Ba", 0.9895, 0.5954, 0.952], ["Ba", 0.1488, 0.3654, 0.6643], ["O", 0.9877, 0.3921, 0.0377], ["Ba", 0.371, 0.1858, 0.6388]]}, "structure_after_r2scan": {"lattice_angstrom": [[11.146, 0.442, 0.212], [0.442, 14.08, 0.094], [0.212, 0.094, 13.59]], "sites_fractional": [["O", 0.2015, 0.5442, 0.8118], ["O", 0.3447, 0.8325, 0.9618], ["Ba", 0.6648, 0.7393, 0.3015], ["O", 0.2932, 0.0644, 0.9211], ["O", 0.455, 0.9964, 0.1742], ["Ba", 0.8421, 0.4415, 0.1468], ["Ba", 0.1335, 0.1254, 0.806], ["Ba", 0.6767, 0.9662, 0.1075], ["O", 0.332, 0.1929, 0.4326], ["O", 0.3197, 0.2227, 0.7253], ["Ba", 0.9559, 0.159, 0.1429], ["O", 0.8418, 0.6079, 0.3567], ["Ba", 0.402, 0.5373, 0.7071], ["Ba", 0.885, 0.7061, 0.5129], ["Ba", 0.0025, 0.4617, 0.3857], ["Ba", 0.5901, 0.2247, 0.1096], ["O", 0.7032, 0.8712, 0.9409], ["O", 0.5998, 0.1013, 0.9773], ["O", 0.6227, 0.3477, 0.4595], ["Ba", 0.2111, 0.3817, 0.8763], ["O", 0.3147, 0.6975, 0.6213], ["O", 0.6533, 0.4983, 0.6742], ["O", 0.0427, 0.5628, 0.5546], ["O", 0.1211, 0.0663, 0.2439], ["Ba", 0.1367, 0.9019, 0.3525], ["O", 0.2318, 0.4646, 0.3237], ["Ba", 0.6484, 0.6747, 0.7269], ["Ba", 0.2908, 0.106, 0.0993], ["Ba", 0.8836, 0.8361, 0.8235], ["Ba", 0.4465, 0.2106, 0.8781], ["O", 0.1006, 0.9446, 0.7652], ["O", 0.6507, 0.7272, 0.5452], ["O", 0.9576, 0.128, 0.9482], ["Ba", 0.6677, 0.7039, 0.0182], ["O", 0.818, 0.8415, 0.215], ["Ba", 0.7698, 0.081, 0.8514], ["O", 0.8683, 0.6778, 0.7259], ["Ba", 0.8882, 0.2986, 0.9111], ["O", 0.955, 0.8637, 0.4557], ["Ba", 0.2835, 0.8698, 0.6737], ["Ba", 0.4341, 0.0302, 0.3528], ["O", 0.4388, 0.3914, 0.8232], ["O", 0.0275, 0.3369, 0.7611], ["Ba", 0.1022, 0.6717, 0.7161], ["Ba", 0.5587, 0.3253, 0.6487], ["O", 0.7123, 0.3526, 0.0413], ["O", 0.0851, 0.7474, 0.8958], ["O", 0.2061, 0.7515, 0.2638], ["O", 0.8551, 0.6138, 0.0911], ["O", 0.2879, 0.9355, 0.4836], ["O", 0.1119, 0.1428, 0.6018], ["O", 0.5463, 0.6147, 0.8885], ["Ba", 0.3466, 0.6051, 0.2259], ["Ba", 0.6201, 0.4431, 0.8849], ["O", 0.3527, 0.2701, 0.0618], ["Ba", 0.2545, 0.5799, 0.4755], ["Ba", 0.3218, 0.6548, 0.9393], ["Ba", 0.9026, 0.474, 0.6661], ["Ba", 0.1011, 0.1795, 0.3958], ["O", 0.8845, 0.1127, 0.4657], ["Ba", 0.1887, 0.3884, 0.1471], ["Ba", 0.8096, 0.9761, 0.3468], ["O", 0.9475, 0.348, 0.5187], ["Ba", 0.3571, 0.8436, 0.1448], ["O", 0.6033, 0.9169, 0.4009], ["Ba", 0.6454, 0.5304, 0.4734], ["Ba", 0.7881, 0.2504, 0.3711], ["O", 0.5212, 0.7233, 0.1617], ["Ba", 0.4457, 0.7729, 0.4778], ["O", 0.472, 0.9452, 0.6937], ["Ba", 0.9714, 0.7053, 0.2156], ["O", 0.752, 0.1256, 0.2178], ["O", 0.7157, 0.2472, 0.7705], ["O", 0.8116, 0.9681, 0.7012], ["O", 0.2161, 0.556, 0.0742], ["Ba", 0.9947, 0.9837, 0.5904], ["Ba", 0.6562, 0.9175, 0.5885], ["Ba", 0.8903, 0.2181, 0.6261], ["Ba", 0.1392, 0.91, 0.9428], ["O", 0.3592, 0.4336, 0.5607], ["Ba", 0.4095, 0.3525, 0.3959], ["Ba", 0.4866, 0.9474, 0.885], ["O", 0.9722, 0.3127, 0.2624], ["O", 0.4712, 0.6148, 0.3904], ["Ba", 0.0286, 0.5844, 0.969], ["Ba", 0.181, 0.326, 0.6145], ["O", 0.0161, 0.3984, 0.0198], ["Ba", 0.3369, 0.0971, 0.5928]]}, "run_times": ["r²SCAN and HSE06 on the channel's crystal in our DFT code (8 atoms): 8 s on 16 vCPUs (Intel Xeon).", "melt and quench of the insulator on the channel with PET-MAD, 10 runs (262 atoms): 591 to 2,908 s each on 16 vCPUs (AMD EPYC, Intel Xeon).", "r²SCAN relaxation of the stack in our DFT code, 10 runs (358 atoms): 234 to 407 s each on 16 vCPUs (AMD EPYC, Intel Xeon).", "melt, quench and vibrations of the glass with PET-MAD, on its energy's gradient, 6 runs (88 atoms): 2,094 to 2,319 s each on 4 vCPUs (AMD EPYC).", "r²SCAN relaxation of the glass in our DFT code, 6 runs (88 atoms): 248 to 737 s each on 16 vCPUs (AMD EPYC).", "levels of the glass in our DFT code, once with HSE06 and twice with dielectric-dependent PBE0, 6 runs (88 atoms): 301 to 802 s each on 16 vCPUs (AMD EPYC, Intel Xeon)."]}